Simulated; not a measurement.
{"formula": "RbTlNiBr4", "space_group": "P2_1/m", "property": "relaxed structure and formation energy", "method": {"name": "r²SCAN+U+rVV10 (U = 2.4 eV on Ni)", "program": "our DFT code", "known_error": "On oxides and halides with a U in our tests, it missed measured formation enthalpies by 0.03 eV per atom and volumes by 2% on average. Its competing phases and elements may have used any of our builds. Put on one zero, their energies agreed within 0.13 meV per atom in nine of ten, but about one magnetic run in fifty ended in another state."}, "notes": ["A learned potential took the relaxation's first steps, and DFT finished it. No distortion of lower symmetry was looked for, except any that an order of spins or orbitals brings, so the crystal may be unstable against one.", "The values with spin–orbit coupling rest on a further run, with no atom moved and the spins started along c. All the others leave it out. In our tests on six compounds, our DFT code and VASP differed by 0.01 eV per atom on average in the coupling's effect on the formation energy.", "The hull is built from a list of measured and predicted phases of these elements, in the same method. Most of those were relaxed by a learned potential and then loosely by DFT, which in a few left the potential's cell as it was.", "The energies of the metals with a U, and of O₂, F₂ and Cl₂, each have a shift that is fitted to measured formation enthalpies.", "A label such as Br1 counts that element's sites, in the structure's order.", "The formation energy is relative to bcc Rb, hcp Tl, Ni's fitted energy and solid Br₂.", "Our list of phases has no other structure of this formula, so none was compared.", "Its gap is called direct or indirect in the zone of the magnetic cell, which is twice as large as the crystal's primitive cell and folds its bands.", "In our tests on five chlorides and bromides, the gap in r²SCAN with a U was up to 1.5 eV too narrow.", "r²SCAN+U+rVV10 can choose the wrong magnetic order, or give one to a crystal that really has none."], "caution": "Some of these results are doubtful; see the notes after them.", "structure": {"cell": {"a": 7.019, "b": 7.24, "c": 9.557, "beta": 110.56}, "sites": [["Rb", "2e", 0.1968, 0.25, 0.0415], ["Tl", "2e", 0.2831, 0.25, 0.5783], ["Ni", "2e", 0.7784, 0.25, 0.2144], ["Br", "2e", 0.5866, 0.25, 0.376], ["Br", "2e", 0.6429, 0.25, 0.9448], ["Br", "4f", -0.0135, 0.4979, 0.7169]], "relaxed_in": "r²SCAN+U+rVV10 (U = 2.4 eV on Ni)", "before_relaxation": {"source": "a calculated one from the Alexandria database", "space_group": "P2_1/m", "cell": {"a": 7.281, "b": 7.457, "c": 9.816, "beta": 109.3}, "sites": [["Rb", "2e", 0.2058, 0.25, 0.0462], ["Tl", "2e", 0.2635, 0.25, 0.5609], ["Ni", "2e", 0.7659, 0.25, 0.2073], ["Br", "2e", 0.5941, 0.25, 0.3753], ["Br", "2e", 0.6569, 0.25, 0.9495], ["Br", "4f", 0.0102, 0.5042, 0.7241]]}}, "values": {"formation_energy_eV_per_atom": -1.077, "energy_above_hull_meV_per_atom": 64, "band_gap_eV": 2.24, "gap_is_direct": false, "least_direct_gap_eV": 2.27, "density_g_per_cm3": 4.88, "volume_Å3_per_atom": 32.48, "magnetic_order": "antiferromagnetic", "kind_of_order_is_decided_in_this_method": true, "net_moment_μB_per_formula_unit": 0.0, "formation_energy_with_spin_orbit_eV_per_atom": -1.049, "band_gap_with_spin_orbit_eV": 2.2, "dimensions_of_bonding": 3, "is_polar": false, "nearest_neighbours_Å": {"Ni–Br": 2.38, "Tl–Br": 3.33, "Rb–Br": 3.4}, "neighbours": {"Rb": "9 Br at 3.40 to 3.78 Å", "Tl": "8 Br at 3.33 to 3.72 Å", "Ni": "4 Br (1 at 2.38, 2 at 2.39 and 1 at 2.41 Å) [NiBr₄ tetrahedron, angles 99 to 126°]", "Br1": "1 Ni at 2.38 Å, 3 Tl (1 at 3.34 and 2 at 3.72 Å) and 1 Rb at 3.40 Å", "Br2": "1 Ni at 2.41 Å, 1 Tl at 3.53 Å and 4 Rb (1 at 3.56, 1 at 3.67 and 2 at 3.78 Å)", "Br3": "1 Ni at 2.39 Å, 2 Tl at 3.33 and 3.35 Å and 2 Rb at 3.44 and 3.52 Å"}, "shortest_distances_of_other_pairs_Å": {"Rb–Ni": 3.83, "Tl–Ni": 4.0}, "lowest_mixture_of_other_formulas": [{"formula": "RbNiBr3", "space_group": "P6_3/mmc", "share_of_atoms": 0.714, "formation_energy_eV_per_atom": -1.217, "structure_is_from": "the Materials Project"}, {"formula": "TlBr", "space_group": "Pm-3m", "share_of_atoms": 0.286, "formation_energy_eV_per_atom": -0.954, "structure_is_from": "the Materials Project"}], "energy_above_that_mixture_meV_per_atom": 64}, "notes_on_the_results": {"notes": ["Through its 8 Br, Tl shares edges with 4 Tl and 3 Ni, and corners with 2 Tl and 2 Ni. Through its 4 Br, Ni shares edges with 3 Tl, and corners with 2 Tl. That count leaves out Rb.", "Occupations of the d shells' natural orbitals, out of 1 for each spin, with U = 2.4 eV on Ni: Ni, majority 1.00 × 5 and minority 1.00 × 2, 0.99, 0.18, 0.17.", "The electrons with a U may settle in several states, and this is the lowest that a search found in this cell."]}, "run_times": {"relaxation_and_ground_state": ["The learned potential PET-OMat, first guess at the structure, which DFT may not use (14 atoms): 8 s on 4 vCPUs (AMD EPYC).", "Our DFT code, r²SCAN+U+rVV10 single point, 7 runs (14 atoms, 24 k-points): from 13 s (light settings) to 36 s (spin-polarised, light settings) on 4 vCPUs (Intel Xeon), summing to 3.4 min.", "Our DFT code, r²SCAN+U+rVV10 single point, 10 runs (28 atoms, spin-polarised, light settings): from 11 s to 21 s (both of those: 12 k-points) on 16 vCPUs (Intel Xeon), summing to 2.6 min.", "Our DFT code, r²SCAN+U+rVV10 search for the lowest filling of the orbitals, 2 runs (spin-polarised, light settings): 91 s (28 atoms, 3 k-points) and 3.2 min (14 atoms, 6 k-points) on 4 vCPUs (Intel Xeon).", "Our DFT code, r²SCAN+U+rVV10 relaxation, 5 runs (spin-polarised): from 30 s (14 atoms, 90 k-points, 2 steps) to 78 s (28 atoms, 54 k-points, 3 steps) on 16 vCPUs (Intel Xeon), summing to 4.4 min.", "Our DFT code, r²SCAN+U+rVV10 single point with band energies, 4 runs (28 atoms, spin-polarised): from 37 s (9 k-points, bands at 15 k-points) to 2.3 min (54 k-points, bands at 84 k-points) on 16 vCPUs (Intel Xeon), summing to 6.1 min.", "Our DFT code, r²SCAN+U+rVV10+SOC single point with band energies (28 atoms, 9 k-points, bands at 15 k-points): 42 s on 16 vCPUs (AMD EPYC).", "Together these used 4.2 vCPU-hours."]}}